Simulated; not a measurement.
{"formula": "Ag3IrO4", "space_group": "P4_122", "property": "effective masses", "method": {"name": "r²SCAN without spin–orbit coupling or phonons, as the bare bands' conductivity masses, averaged over each edge's carriers at 300 K", "program": "The DFT code and BoltzTraP2 26.3.1"}, "notes": ["A carrier's mass is the harmonic mean over directions.", "The distance to the next band is the least at one k-point, among the states within 0.1 eV of the edge.", "The moments are held in their order, which a real crystal may have lost at 300 K. Another order, even of nearly the same energy, can halve or double a heavy mass.", "The remaining notes are on the crystal's structure and ground state.", "With spin–orbit coupling a gap in r²SCAN is usually too narrow, so it needn't be nearer the real one than the gap without.", "The magnetic orders were compared without spin–orbit coupling, which is strong on Ir, and can change which is lowest.", "r²SCAN can choose the wrong magnetic order, or give one to a crystal that really has none."], "caution": "Some of these results are doubtful; see the notes after them.", "structure": {"cell": {"a": 7.225, "c": 8.277}, "sites": [["Ag", "4a", 0, 0.186, 0], ["Ag", "4a", 0, 0.7513, 0], ["Ag", "4b", 0.5, 0.7984, 0], ["Ir", "4b", 0.5, 0.2779, 0], ["O", "8d", 0.0852, 0.3122, 0.7404], ["O", "8d", 0.3072, 0.473, 0.9858]], "relaxed_in": "r²SCAN", "starting_structure": "a calculated one from the Alexandria database"}, "values": {"electron_mass_mₑ": 3.5, "electron_masses_by_direction_mₑ": {"in the ab plane": 11, "along c": 1.5}, "electron_density_of_states_mass_mₑ": 4.7, "effective_density_of_conduction_states_at_300_K_per_cm3": 2.6e+20, "distance_to_the_next_conduction_band_of_its_spin_eV": 0.02, "hole_mass_mₑ": 6.7, "hole_masses_by_direction_mₑ": {"in the ab plane": 30, "along c": 2.6}, "hole_density_of_states_mass_mₑ": 12, "effective_density_of_valence_states_at_300_K_per_cm3": 1e+21, "distance_to_the_next_valence_band_of_its_spin_eV": 0.0}, "ground_state": {"method": "r²SCAN", "program": "dft", "energy_above_hull_meV_per_atom": 54, "magnetic_order": "antiferromagnetic"}, "notes_on_the_results": {"notes": ["Spin–orbit coupling, which is left out, takes much of r²SCAN's gap, so the real masses may be far from these, and even several times lighter.", "HSE06 puts a band edge in another valley, so the masses may differ from these.", "The gap of these bands, 0.11 eV, is well under HSE06's, 0.98, but HSE06 can overstate the gaps of such compounds, so either may be the nearer.", "The real crystal may be a metal, without these band edges.", "The magnetic cell is twice as large as the crystal's primitive cell. That folds the bands, so the next band can be the same one, brought from another wavevector.", "The remaining notes are on the crystal's structure and ground state.", "Without a U, the gap in r²SCAN of a compound with moments on an open d shell can be several times too narrow."], "on_the_method": {"known_error": "We have no test on magnets or on bands as narrow as its electrons' and holes', whose masses depend strongly on the functional, and whose real carriers often hop as small polarons."}}, "run_times": {"this_property": ["r²SCAN single point with band energies, 12 runs (64 atoms, 108 k-points, spin-polarised): from 1.7 min (bands at 2 k-points) to 12 min (bands at 108 k-points) on 16 vCPUs, summing to 77 min.", "BoltzTraP2, band interpolation and Boltzmann transport (64 atoms, 38 bands, 368 irreducible k-points): 9 s on 4 vCPUs (AMD EPYC).", "Together these used 21 vCPU-hours."]}}